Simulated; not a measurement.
{"formula": "AgGaSiS4", "space_group": "I-4", "property": "dielectric response", "method": {"name": "r²SCAN perturbation theory, at 0 K", "program": "dft", "known_error": "In our tests against measurements, in r²SCAN, electronic permittivities over 5, in transition metals' compounds, were typically 16% too high (12 crystals), and static ones under 20 in those compounds were 13% off (10, mostly measured at room temperature)."}, "notes": ["The indices and the reflectance, at normal incidence, hold well below the gap and above the vibrations, and the polarisability is by Clausius and Mossotti's relation. A single permittivity is a mean over directions, and the single index and the reflectance follow from the mean electronic permittivity. The principal indices are listed lowest first, and the birefringence is their spread.", "Tensors have x along a and y in the plane of a and b, and a Born tensor is that of the atom at its site's listed position, with a row for each direction of the field.", "The listed frequencies are harmonic, at Γ and transverse, with each degenerate set given once. Stability away from Γ wasn't calculated.", "The static permittivity is for a cell that keeps its shape, so it leaves out any part from a piezoelectric strain.", "The remaining notes are on the crystal's structure and ground state.", "r²SCAN puts Cu's and Ag's filled d levels too high, so such a compound's gap is typically 0.6 to 1.1 eV too narrow, and can close."], "caution": "Some of these results are doubtful; see the notes after them.", "structure": {"cell": {"a": 5.735, "c": 9.425}, "sites": [["Ag", "2a", 0, 0, 0], ["Ga", "2b", 0, 0, 0.5], ["Si", "2c", 0, 0.5, 0.25], ["S", "8g", 0.2093, 0.253, 0.3617]], "relaxed_in": "r²SCAN", "starting_structure": "a calculated one from the Alexandria database"}, "values": {"static_permittivity": 8.17, "electronic_permittivity": 5.46, "ionic_permittivity": 2.72, "refractive_index": 2.34, "principal_refractive_indices": [2.324, 2.341, 2.341], "birefringence": 0.017, "reflectance_below_the_gap": 0.16, "electronic_polarisability_Å3_per_formula_unit": 22.1, "static_permittivity_tensor": [[8.14, 0, 0], [0, 8.14, 0], [0, 0, 8.24]], "electronic_permittivity_tensor": [[5.48, 0, 0], [0, 5.48, 0], [0, 0, 5.4]], "born_charges_e": [{"site": "Ag", "mean": 1.01, "tensor": [[1.07, 0.02, 0], [-0.02, 1.07, 0], [0, 0, 0.87]]}, {"site": "Ga", "mean": 2.82, "tensor": [[2.85, -0.61, 0], [0.61, 2.85, 0], [0, 0, 2.76]]}, {"site": "Si", "mean": 2.96, "tensor": [[2.87, 0.53, 0], [-0.53, 2.87, 0], [0, 0, 3.15]]}, {"site": "S", "mean": -1.7, "tensor": [[-1.4, 0.02, -0.16], [-0.01, -1.99, 0.79], [-0.34, 0.82, -1.69]]}], "infrared_active_frequencies_cm-1": [63, 72, 146, 197, 221, 243, 353, 360, 460, 523], "permittivity_that_each_adds": [0.43, 0.0, 0.29, 0.56, 0.2, 0.0, 0.46, 0.06, 0.33, 0.38], "other_optical_frequencies_cm-1": [204, 292, 401], "highest_polar_longitudinal_frequency_cm-1": 552}, "ground_state": {"method": "r²SCAN", "program": "dft", "energy_above_hull_meV_per_atom": 0, "magnetic_order": "none"}, "notes_on_the_results": {"notes": ["The k-mesh may be coarse for the vibrations. It wasn't refined further, since a small error in their forces would change the static permittivity by under 4%.", "Of the 2.72 that the ions add to the mean permittivity, 0.56 comes from the vibration at 197 cm⁻¹ (kinetic energy 67% S and 26% Ga), 0.46 from that at 353 cm⁻¹ (76% S and 20% Ga) and 0.43 from that at 63 cm⁻¹ (49% Ag and 38% S). The polar vibrations' mean frequency, weighted by what each adds and taken over inverse squares, is 134 cm⁻¹.", "The lowest optical vibration's kinetic energy is 49% Ag and 38% S, and the highest one's 63% Si and 37% S."]}, "run_times": {"this_property": ["r²SCAN DFPT Γ-point phonons, permittivity and Born charges with their ground state (7 atoms, 4×4×4 k-mesh, further k-points of its own for the field's response): 15 s on 16 vCPUs (AMD EPYC)."]}}